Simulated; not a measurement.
{"formula": "Ba6Nb5S17", "space_group": "P1", "property": "a calculation that gave no result", "of": {"calculation": "a core-hole calculation", "settings": {"element": "Nb", "functional": "hse06"}}, "method": {"name": "a core-hole calculation in HSE06, for the crystal as relaxed in r²SCAN+rVV10", "program": "dft"}, "notes": ["The remaining notes are on the crystal's structure and ground state.", "r²SCAN+rVV10 can choose the wrong magnetic order, or give one to a crystal that really has none."], "caution": "The crystal's structure or ground state is in some doubt; see the notes after the results.", "structure": {"cell": {"a": 8.772, "b": 8.949, "c": 8.915, "alpha": 83.53, "beta": 82.62, "gamma": 84.69}, "sites": [["Ba", "1a", 0, 0, 0], ["Ba", "1a", 0.1486, 0.8399, 0.5011], ["Ba", "1a", 0.3308, 0.3667, 0.331], ["Ba", "1a", 0.494, 0.175, 0.8656], ["Ba", "1a", 0.6635, 0.6719, 0.6834], ["Ba", "1a", 0.8201, 0.519, 0.178], ["Nb", "1a", 0.0838, 0.4223, 0.7559], ["Nb", "1a", 0.2454, 0.6074, 0.9166], ["Nb", "1a", 0.4342, 0.7804, 0.118], ["Nb", "1a", 0.7703, 0.0938, 0.3866], ["Nb", "1a", 0.9028, 0.2568, 0.5981], ["S", "1a", 0.0051, 0.1944, 0.3319], ["S", "1a", 0.1616, 0.3425, 0.0069], ["S", "1a", 0.1564, 0.6768, 0.1708], ["S", "1a", 0.1719, 0.173, 0.6564], ["S", "1a", 0.3074, 0.0102, 0.1761], ["S", "1a", 0.3367, 0.8517, 0.8208], ["S", "1a", 0.3368, 0.5097, 0.6668], ["S", "1a", 0.494, 0.6827, 0.3541], ["S", "1a", 0.498, 0.5222, 0.0068], ["S", "1a", 0.643, 0.1889, 0.1839], ["S", "1a", 0.642, 0.3196, 0.519], ["S", "1a", 0.6676, 0.8534, 0.0056], ["S", "1a", 0.8039, 0.0047, 0.6632], ["S", "1a", 0.8262, 0.3257, 0.8549], ["S", "1a", 0.8303, 0.8468, 0.3404], ["S", "1a", 0.9847, 0.6752, 0.8395], ["S", "1a", 0.9811, 0.5141, 0.5091]], "relaxed_in": "r²SCAN+rVV10", "starting_structure": "a calculated one from the Materials Project"}, "ground_state": {"method": "r²SCAN+rVV10", "program": "dft", "energy_above_hull_meV_per_atom": 24, "magnetic_order": "antiferromagnetic", "kind_of_order_is_decided_in_this_method": false}, "notes_on_the_results": {"notes": ["The DFT code gave no binding energy, since with the hole the supercell's moments or occupations changed by more than it allows for a hole.", "The remaining notes are on the crystal's structure and ground state.", "In r²SCAN+rVV10, a gap as narrow as this crystal's is often half the real one, or less."]}, "run_times": {"this_calculation": ["HSE06 single point (56 atoms, 8 k-points, spin-polarised): 4.5 min on 16 vCPUs (Intel Xeon).", "PBEsol+U DFPT permittivity and Born charges with their ground state (56 atoms, 3×3×3 k-mesh, further k-points of its own for the field's response, spin-polarised): 57 min on 16 vCPUs (Intel Xeon).", "pydefect, image-charge correction: 2 s on 4 vCPUs (AMD EPYC).", "HSE06 ΔSCF core-level binding energy from a ground state and a core-hole run, with its final state rejected (56 atoms, 8 k-points, spin-polarised): 63 min on 32 vCPUs (AMD EPYC).", "Together these used 50 vCPU-hours."]}}